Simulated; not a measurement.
{"formula": "NbP4O12", "space_group": "C2/c", "property": "magnetic ordering temperature, exchange couplings and magnons", "method": {"name": "r²SCAN fit to collinear orders' energies, with a classical Monte Carlo", "program": "The DFT code and UppASD 6.0.2", "known_error": "On insulators in our tests, it came within a quarter of the measured ordering temperature for 8 of 17, and was mostly too high."}, "notes": ["These values belong to the calculated collinear order, which may well not be the real one, and another order would have others.", "The couplings are from the energies of collinear orders, with the relaxed crystal held. 12 runs were made, in cells of up to 68 atoms. The k-meshes have 24 to 48 points.", "The model leaves out anisotropy, which can hold a collinear order against a small gain.", "The Curie–Weiss temperature is much rougher than an ordering temperature, and can have the wrong sign where couplings compete.", "A coupling's neighbours are the number of such pairs that an atom of its first site has, on average.", "With the same couplings, quantum spins S would have mean-field and Curie–Weiss temperatures (S + 1)/S times as large as these classical ones.", "The remaining notes are on the crystal's structure and ground state.", "r²SCAN can choose the wrong magnetic order, or give one to a crystal that really has none."], "caution": "Some of these results are doubtful; see the notes after them.", "values": {"neel_temperature_K": null, "mean_field_temperature_K": null, "curie_weiss_temperature_K": -7.9, "model_keeps_the_order": false, "magnon_bandwidth_meV": null, "mean_spins_with_what_they_induce_μB": {"Nb": 1.0}, "chief_couplings": [{"pair": "Nb–Nb", "distance_Å": 5.79, "neighbours": 2, "spins": "opposed", "J_meV": 0.03}, {"pair": "Nb–Nb", "distance_Å": 6.57, "neighbours": 4, "spins": "opposed", "J_meV": -0.54}, {"pair": "Nb–Nb", "distance_Å": 7.28, "neighbours": 2, "spins": "parallel", "J_meV": 0.02}]}, "structure": {"cell": {"a": 11.952, "b": 8.305, "c": 10.176, "beta": 117.49}, "sites": [["Nb", "4c", 0.25, 0.25, 0], ["P", "8f", 0.0161, 0.2392, 0.4736], ["P", "8f", 0.176, 0.002, 0.6973], ["O", "8f", 0.0444, 0.3797, 0.4109], ["O", "8f", 0.0482, 0.0938, 0.1458], ["O", "8f", 0.0689, 0.2508, 0.95], ["O", "8f", 0.1426, 0.1512, 0.5891], ["O", "8f", 0.2316, 0.3988, 0.826], ["O", "8f", 0.2168, 0.0595, 0.8518]], "relaxed_in": "r²SCAN", "starting_structure": "a calculated one from the Materials Project"}, "ground_state": {"method": "r²SCAN", "program": "dft", "energy_above_hull_meV_per_atom": 40, "magnetic_order": "antiferromagnetic"}, "notes_on_the_results": {"notes": ["They are fitted to E = −Σ J e·e over pairs of unit vectors, so a positive J favours parallel spins. There are 5 couplings, out to 8.3 Å, which take in those of longer bonds. Of the couplings, 2 are too small to tell from none, and taken as none. The fit misses the energies by 0.00 meV per spin, where those energies span 2.2 meV per spin.", "All of one atom's couplings add up to: Nb +2.12 meV. In such a sum each counts as positive where it favours this order. In the model, parallel spins lie 2.1 meV per spin above this order, with the structure held.", "Cooled in UppASD, the model ends in another collinear order, 0.02 meV per spin below this order. That gain is 2.0% of the cooled state's energy. In that state the Nb–Nb pairs at 5.79 Å that are opposed in this order have a mean cosine of +1.00, and the Nb–Nb pairs at 7.28 Å that are parallel in this order have a mean cosine of −1.00.", "In a classical Monte Carlo (UppASD) the cooled state orders at 4.4 K, against 8.4 K in mean field. Since that state isn't the collinear order that was calculated, neither of its temperatures is given as a value. In one direction its order has next to no stiffness, since its layers or chains are hardly coupled or since couplings cancel, and a lone layer or chain of such spins never quite orders. So the Monte Carlo's figure is only an estimate: the temperature at which the order spreads across the finite sample that was simulated, or across one of its layers. Whether and where the real crystal orders would depend on its anisotropy and on quantum fluctuations, which are left out.", "The remaining notes are on the crystal's structure and ground state.", "Another structure of this formula, one from the Materials Project in space group C2/c too but with its atoms arranged differently, lies 24 meV per atom below the crystal.", "Without a U, the gap in r²SCAN of a compound with moments on an open d shell can be several times too narrow."]}, "run_times": {"this_property": ["r²SCAN single point, 12 runs (spin-polarised): from 17 s (34 atoms, 48 k-points) to 59 s (68 atoms, 24 k-points) on 16 vCPUs (Intel Xeon), summing to 7.9 min.", "UppASD, classical Heisenberg Monte Carlo temperature scan with the model's ground state (2 spins and 8 couplings per cell, supercells of some thousands of spins): 28 s on 16 vCPUs (AMD EPYC).", "Together these used 2.2 vCPU-hours."]}}